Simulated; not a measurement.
{"formula": "Sr2Rh3PtAs4", "space_group": "P-4m2", "property": "Bader charges", "method": {"name": "r²SCAN, with Bader's analysis of the density", "program": "our DFT code", "known_error": "In our tests on over 100 crystals, our DFT code's and VASP's mean charges of an element differed by 0.01 e in the median, and by about 0.3 e at most, in perchlorates, where our DFT code's match a calculation with all the electrons."}, "notes": ["Sites are numbered by element in the order of the structure's list, and are given only where an element's atoms differ by 0.05 e or more.", "A Bader charge is not an oxidation state: in a salt it's usually smaller, and in an alloy it also counts how the atoms share the space.", "Our own script averages the atoms' charges, and gives any maximum of the density on a bond between two like atoms of a non-metal or metalloid to those atoms.", "Electrons between the atoms, as in an electride, count as an atom's unless the density has a maximum there.", "The values leave out spin–orbit coupling."], "structure": {"cell": {"a": 4.413, "c": 9.801}, "sites": [["Sr", "2g", 0, 0.5, 0.2568], ["Rh", "1a", 0, 0, 0], ["Rh", "2g", 0, 0.5, 0.6139], ["Pt", "1b", 0.5, 0.5, 0], ["As", "1c", 0.5, 0.5, 0.5], ["As", "1d", 0, 0, 0.5], ["As", "2g", 0, 0.5, 0.8684]], "relaxed_in": "r²SCAN", "starting_structure": "a calculated one from the Alexandria database"}, "values": {"mean_charges_e": {"Sr": 1.41, "Rh": -0.42, "Pt": -0.64, "As": -0.23}, "charges_of_unlike_sites_e": {"Rh1": -0.29, "Rh2": -0.49}, "mean_basin_volumes_Å3": {"Sr": 17.4, "Rh": 19.3, "Pt": 22.1, "As": 19.0}}, "ground_state": {"method": "r²SCAN", "program": "our DFT code", "energy_above_hull_meV_per_atom": 76, "magnetic_order": "none"}, "run_times": {"this_property": ["Our DFT code, r²SCAN single point with Bader charges (10 atoms, 486 k-points): 47 s on 4 vCPUs (AMD EPYC)."]}}